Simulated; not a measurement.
{"formula": "NpSb", "space_group": "Fm-3m", "property": "optical response and colour of a metal", "method": {"name": "r²SCAN+rVV10", "program": "dft", "known_error": "In our tests on 21 metals, its reflectance near 633 nm missed the measured one by 4 percentage points in the median, but by 19 to 28 in copper, TiN and AuAl₂, and in an earlier test by 38 in VN."}, "notes": ["The spectrum is that of independent particles, without local fields or spin–orbit coupling. The free electrons' damping isn't calculated, but taken as 0.1 eV. The transitions between bands are smeared by 0.1 eV, and their lifetimes, which would smooth peaks and dips, are left out.", "A reflectance is a flat surface's at normal incidence, and the colour is that of its mirror reflection in daylight. They and ε are means over polarisations. The film is free-standing and has that mean ε, and the sunlight is AM1.5G. The sphere is far smaller than the wavelength, and a value for a range is a mean over photon energy.", "These are the figures of the magnetic order that is given, and can change much with that order. The plasma energy and colour can be far off if the moments are false. Correlation, which makes the electrons of a narrow f band heavier, is left out, so the real plasma energies are probably lower. Its magnetic order, with its orbitals, has less symmetry than the structure, and so adds to any difference between polarisations. Domains, or warmth, would average that part out. r²SCAN+rVV10 misplaces the f levels of Np, so the transitions from or to them are unreliable.", "The lowest plasmon is taken as the first energy at which ε₁ rises through zero with an ε₂ under 2, or under 5 if that zero is sharp. The strongest peak of energy loss can lie far higher. Over 8 eV ε₁ often grazes zero, so the plasmon can be many eV wide, and another zero could have counted. Its energy hasn't been tested against measurement.", "The remaining notes are on the crystal's structure and ground state.", "A partly filled 5f shell has several states in r²SCAN, and a calculation can end in one that is up to 0.1 eV per atom above the lowest, with another gap and another ranking of the magnetic orders. In our tests, r²SCAN's volumes for metals with moments on uranium, plutonium or americium ran from 6% too small to 15% too large.", "The ground state's moments on neptunium are the spins alone, without the orbital moments that spin–orbit coupling brings. The real moments on neptunium, and their order, may be quite different, and in many such metals they vanish.", "DFT can miss strong correlation in the 5f bands of neptunium, so the real states at the Fermi level may be quite different.", "r²SCAN+rVV10 can give a metal moments that are too large, or that the real one lacks, and can choose the wrong order."], "caution": "The crystal's structure or ground state is in some doubt; see the notes after the results.", "values": {"polarisation_of_plasmon_and_onset": "in the direction in which the crystal conducts best", "lowest_plasmon_eV": 11.19, "interband_onset_eV": null, "reflectance_percent": {"450 nm": 36, "550 nm": 38, "633 nm": 39, "650 nm": 39}, "permittivity_at_633_nm": {"ε1": 8.1, "ε2": 11}, "interband_ε2": {"0.5 eV": 20, "0.75 eV": 13, "1 eV": 11, "1.25 eV": 13, "1.5 eV": 12, "2 eV": 11, "3 eV": 11, "5 eV": 9.7}, "colour_CIELAB": {"L*": 68, "a*": 1, "b*": 1, "C*": 1}, "sunlight_absorbed_by_an_opaque_piece_percent": 61, "daylight_through_a_10_nm_film_percent": 37, "width_of_hyperbolic_range_eV": null, "absorption_of_a_small_sphere_in_water_um2_per_um3": {"400 to 700 nm": 12, "700 to 1350 nm": 5.6}, "mean_interband_ε2_from_800_to_2500_nm": 13}, "structure": {"cell": {"a": 6.311}, "sites": [["Np", "4a", 0, 0, 0], ["Sb", "4b", 0.5, 0.5, 0.5]], "relaxed_in": "r²SCAN+rVV10", "starting_structure": "a measured one from the Crystallography Open Database"}, "ground_state": {"method": "r²SCAN+rVV10", "program": "dft", "energy_above_hull_meV_per_atom": 0, "magnetic_order": "ferromagnetic", "kind_of_order_is_decided_in_this_method": false}, "notes_on_the_results": {"notes": ["The free electrons' plasma energy is 1.90 eV (2.1 along c, 1.8 along b and 1.8 along a). The plasmon is given for light polarised in the direction in which the crystal conducts best. That polarisation's ε₁ first rises through zero at 0.48 eV, but with an ε₂ of 29 that is too damped to count as a plasmon. The lowest zero that is sharp, or has little loss, is the plasmon at 11.19 eV.", "For light polarised in the direction in which the crystal conducts best, the ε₂ of the transitions between bands is already over 1 at 0.3 eV, the lowest energy that is looked at, so no onset is given. A clear window, in which it stays under 1 just above the plasmon, is looked for only where the plasmon lies under 5 eV.", "At 633 nm, depending on the polarisation, the reflectance runs from 37 to 41%, a contrast of 4 points.", "The absorption of a small sphere of it in water has no strong, clear peak between 0.5 and 5 eV, but rises to 42 μm² per μm³ by 5 eV. The sphere's plasmon needs ε₁ near −3.5 and a small ε₂.", "From 5.30 eV to 5.72 eV, ε₁ is negative for one polarisation and positive for another, and that is the widest of several such stretches. But to count as hyperbolic it has to be larger in size than ε₂ in both, and no such range is 0.05 eV wide. Within that stretch it comes nearest at 5.67 eV, where ε is −0.81 + 11i along a and 0.89 + 12i along c.", "The order of its spins splits polarisations that the structure makes alike, so its contrast between polarisations and any hyperbolic range may owe something to that order, and aren't given as values.", "The remaining notes are on the crystal's structure and ground state.", "The magnetic order is undecided, since an order that lay near or below parallel spins in rougher runs has no final run on this structure.", "A distortion to a lower symmetry strains the crystal by up to 0.4%, which is averaged out in the structure that is given."]}, "run_times": {"this_property": ["r²SCAN+rVV10 single point with independent-particle optics (2 atoms, 15×15×15 k-mesh, 30 empty bands, spin-polarised): 9.4 min on 4 vCPUs (AMD EPYC)."]}}